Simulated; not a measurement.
{"formula": "LaRh6Ge3As", "space_group": "P-6m2", "property": "Bader charges", "method": {"name": "r²SCAN, with Bader's analysis of the density", "program": "our DFT code", "known_error": "In our tests on over 100 crystals, our DFT code's and VASP's mean charges of an element differed by 0.01 e in the median, and by about 0.3 e at most, in perchlorates, where our DFT code's match a calculation with all the electrons."}, "notes": ["Sites are numbered by element in the order of the structure's list, and are given only where an element's atoms differ by 0.05 e or more.", "A Bader charge is not an oxidation state: in a salt it's usually smaller, and in an alloy it also counts how the atoms share the space.", "Our own script averages the atoms' charges, and gives any maximum of the density on a bond between two like atoms of a non-metal or metalloid to those atoms.", "Electrons between the atoms, as in an electride, count as an atom's unless the density has a maximum there."], "values": {"mean_charges_e": {"La": 1.57, "Rh": -0.38, "Ge": 0.19, "As": 0.13}, "charges_of_unlike_sites_e": {"Rh1": -0.33, "Rh2": -0.43}, "mean_basin_volumes_Å3": {"La": 19.7, "Rh": 16.5, "Ge": 14.0, "As": 13.0}}, "structure": {"cell": {"a": 7.175, "c": 3.894}, "sites": [["La", "1a", 0, 0, 0], ["Rh", "3j", 0.5319, 0.4681, 0], ["Rh", "3k", 0.2014, 0.7986, 0.5], ["Ge", "3k", 0.8012, 0.1988, 0.5], ["As", "1c", "1/3", "2/3", 0]], "relaxed_in": "r²SCAN", "starting_structure": "a calculated one from the Open Quantum Materials Database"}, "ground_state": {"method": "r²SCAN", "program": "our DFT code", "energy_above_hull_meV_per_atom": 8, "magnetic_order": "none"}, "run_times": {"this_property": ["Our DFT code, r²SCAN single point with Bader charges (11 atoms, 637 k-points): 46 s on 4 vCPUs (AMD EPYC)."]}}